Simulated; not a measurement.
{"formula": "Ta3V8Ir", "space_group": "R3m", "property": "Bader charges", "method": {"name": "r²SCAN, with Bader's analysis of the density", "program": "our DFT code", "known_error": "In our tests on over 100 crystals, our DFT code's and VASP's mean charges of an element differed by 0.01 e in the median, and by about 0.3 e at most, in perchlorates, where our DFT code's match a calculation with all the electrons."}, "notes": ["Sites are numbered by element in the order of the structure's list, and are given only where an element's atoms differ by 0.05 e or more.", "A Bader charge is not an oxidation state: in a salt it's usually smaller, and in an alloy it also counts how the atoms share the space.", "Our own script averages the atoms' charges, and gives any maximum of the density on a bond between two like atoms of a non-metal or metalloid to those atoms.", "Electrons between the atoms, as in an electride, count as an atom's unless the density has a maximum there.", "The values leave out spin–orbit coupling."], "structure": {"cell": {"a": 4.993, "c": 24.186}, "sites": [["Ta", "3a", 0, 0, 0], ["Ta", "3a", 0, 0, 0.1247], ["Ta", "3a", 0, 0, 0.4994], ["V", "3a", 0, 0, 0.3116], ["V", "3a", 0, 0, 0.8133], ["V", "9b", 0.1665, 0.8335, 0.394], ["V", "9b", 0.1664, 0.8336, 0.897], ["Ir", "3a", 0, 0, 0.6235]], "relaxed_in": "r²SCAN", "starting_structure": "a calculated one from the Alexandria database"}, "values": {"mean_charges_e": {"Ta": 0.39, "V": 0.1, "Ir": -1.97}, "charges_of_unlike_sites_e": {"Ta1": 0.47, "Ta2": 0.34, "Ta3": 0.36, "V1": 0.17, "V2": 0.01, "V3": 0.06, "V4": 0.15}, "mean_basin_volumes_Å3": {"Ta": 17.2, "V": 12.4, "Ir": 23.6}}, "ground_state": {"method": "r²SCAN", "program": "our DFT code", "energy_above_hull_meV_per_atom": 86, "magnetic_order": "none"}, "run_times": {"this_property": ["Our DFT code, r²SCAN single point with Bader charges (12 atoms, 500 k-points): 78 s on 4 vCPUs (Intel Xeon)."]}}